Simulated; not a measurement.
{"formula": "SrCeP2", "space_group": "R-3m", "property": "orbital make-up of the electronic states", "method": {"name": "r²SCAN+rVV10, with Löwdin's projections of the states", "program": "our DFT code", "known_error": "In our tests on 61 crystals, our DFT code and VASP agreed within 0.05 eV on a centre and 1 point on a share nine times in ten, but another choice of orbitals often changes a share by 10 to 60% of itself, and typically moves a centre by 0.1 eV, or by 0.3 for an early metal's d and 0.7 for a metal's p."}, "notes": ["Our DFT code projects the states on free atoms' orbitals, made orthogonal by Löwdin's method, and our own script averages over energy, so counts and shares are approximate.", "A shell's centre is the mean energy of the middle 80% of its filled states, over all its element's atoms, and its marks are the means around their 10% and 90% points. Its count includes its share of the bonds, so a formally empty shell has one too.", "Energies are from the valence-band top, and states are counted down to −12 eV, or −17 for Ce 5d and P 3p. A shell may have gaps between its marks, so its centre is a mean and needn't be a level. Weight in a distant band can pull a mark far out, and the centre too.", "The shares of the highest filled and the lowest empty state are means over any states that are degenerate with them. Those within 0.3 eV can differ, since a flatter band nearby can outweigh that state.", "The rest of the states lies in shells that aren't named, such as most elements' outer s, or in no orbital, as between the atoms. Most metals' empty p shells aren't projected on, so their neighbours' counts and shares take in part of that weight.", "The empty d shell of Sr is projected on for the shares, and not for the counts.", "The d shells of Sr and Ce are wide enough to take in part of the neighbours' states, so their weight in the filled states can be too high.", "These states are calculated without spin–orbit coupling, which would split Ce 4f.", "The remaining notes are on the crystal's structure and ground state.", "r²SCAN leaves the 4f electron of trivalent Ce at the Fermi level, which can make an insulator a metal. A partly filled 4f shell has several states in r²SCAN, and a calculation can end in one that is up to 0.1 eV per atom above the lowest."], "caution": "The crystal's structure or ground state is in some doubt; see the notes after the results.", "structure": {"cell": {"a": 4.206, "c": 20.731}, "sites": [["Sr", "3a", 0, 0, 0], ["Ce", "3b", 0, 0, 0.5], ["P", "6c", 0, 0, 0.2394]], "relaxed_in": "r²SCAN+rVV10", "starting_structure": "a calculated one from the Alexandria database"}, "values": {"filled_shells": {"Ce 5d": {"electrons_per_atom": 2.3, "centre_eV": null, "lower_mark_eV": null, "upper_mark_eV": -0.8}, "Ce 4f": {"electrons_per_atom": 1.0, "centre_eV": -0.46, "lower_mark_eV": -1.3, "upper_mark_eV": -0.2}, "P 3p": {"electrons_per_atom": 4.1, "centre_eV": -1.14, "lower_mark_eV": -2.2, "upper_mark_eV": -0.3}}, "shares_within_0.3_eV_of_the_valence_band_top_percent": {"P 3p": 58, "Ce 4f": 30, "Sr 4d": 7, "Ce 5d": 3, "the rest": 2}, "shares_within_0.3_eV_of_the_conduction_band_bottom_percent": {"Ce 4f": 96, "Ce 5d": 2, "Sr 4d": 2, "the rest": 1}, "shares_of_the_highest_filled_state_percent": {"Ce 4f": 50, "P 3p": 49, "the rest": 1}, "shares_of_the_lowest_empty_state_percent": {"Ce 4f": 97, "Sr 4d": 2}}, "ground_state": {"method": "r²SCAN+rVV10", "program": "our DFT code", "energy_above_hull_meV_per_atom": 0, "magnetic_order": "none"}, "notes_on_the_results": {"notes": ["Part of Ce 5d lies far down, among the s bands, which pull its lower mark down to −8.6 eV, and can pull its centre too, which comes out at −2.27 eV, so neither is given as a value.", "The remaining notes are on the crystal's structure and ground state.", "At its size, the gap in r²SCAN+rVV10 is typically 20 to 40% too narrow, by our tests, and can be under half the real one.", "Its Ce comes out tetravalent, with no moment, which is doubtful in a compound without N, O, F or Cl: in our tests Ce was trivalent in all 30 such compounds that had a gap and a measured structure, though most of their formulas ask for that. So the real crystal, if it exists, may have moments on Ce, and then a narrower gap or none, whatever the method's usual error."]}, "run_times": {"this_property": ["Our DFT code, r²SCAN+rVV10 single point with density of states, 2 runs (4 atoms, 8×8×8 k-mesh, 16×16×16 k-mesh for the density of states): 12 to 13 s each on 16 vCPUs (AMD EPYC).", "Of these, the runs added for the analysis of the shells (methods run: r²SCAN+rVV10) used 3.2 vCPU-minutes.", "Of these, the runs added for the analysis of the band edges (methods run: r²SCAN+rVV10) used 3.5 vCPU-minutes.", "A calculation may also rest on runs that weren't added for it."]}}